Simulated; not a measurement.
{"formula": "La2Ni2In", "space_group": "P4/mbm", "property": "surface energy and work function", "of": {"face": "(1 0 0)", "termination": "La, with Ni at 0.47 Å beneath it as cut"}, "method": {"name": "r²SCAN on a slab", "program": "dft", "known_error": "In our r²SCAN tests, work functions were 0.2 eV too low on average and up to 0.7 (37 faces of 16 crystals), and five elements' mean surface energies within 21% of measurement; compounds' are untested."}, "notes": ["The slab has no spin, so any moment that Ni would take up at the face is left out.", "The surface stress is rough: in our test on one face of a metal, it went from 0.8 to 1.9 N/m with the mesh and the thickness.", "The cut breaks 13.5 La–In (3.41 Å), 13.5 La–La (3.96 Å), 13.5 La–Ni (2.95 Å) and 6.8 Ni–In (3.05 Å) bonds per nm², for the two new faces together.", "The slab is bare and stoichiometric. A learned potential (PET-OMat) chose its cut and starting positions, from which r²SCAN relaxed it. A reconstruction may have been missed, and no other thickness was tried.", "The remaining notes are on the crystal's structure and ground state.", "A real form can lie above another if it is made at high pressure or temperature. DFT can also misrank two forms, as r²SCAN puts rutile above anatase, and hcp Co above bcc."], "caution": "Some of these results are doubtful; see the notes after them.", "structure": {"cell": {"a": 7.615, "c": 3.889}, "sites": [["La", "4g", 0.178, 0.678, 0], ["Ni", "4h", 0.3835, 0.8835, 0.5], ["In", "2b", 0, 0, 0.5]], "relaxed_in": "r²SCAN", "starting_structure": "a calculated one from the Materials Project", "slab": {"atoms": 20, "thickness_A": 15.2, "surface_cell": {"a": 3.89, "b": 7.61, "gamma": 90.0}}}, "values": {"surface_energy_J_per_m2": 1.11, "work_function_eV": 2.53, "tensile_surface_stress_averaged_over_directions_N_per_m": 1.1, "outer_atoms_move_out_from_slab_middle_A": {"La": 0.02}}, "ground_state": {"method": "r²SCAN", "program": "dft", "energy_above_hull_meV_per_atom": 16, "magnetic_order": "none"}, "notes_on_the_results": {"notes": ["Another cut of this face, which the learned potential puts about as low or lower, wasn't calculated to the end or failed a check.", "The remaining notes are on the crystal's structure and ground state.", "The crystal lies 16 meV per atom above another structure of this formula, one built by analogy with a form of Sm₂Ni₂In, in space group Cmmm."]}, "run_times": {"this_property": ["The learned potential PET-OMat, first guess at the structure, which DFT may not use (10 atoms): 9 s on 4 vCPUs (Intel Xeon).", "The learned potential PET-OMat, screening and relaxations of candidate slabs, 3 runs (at most 112 atoms): from 30 s (1 face) to 4.2 min (11 faces) on 16 vCPUs (AMD EPYC), summing to 5.5 min.", "r²SCAN relaxation in a fixed cell (40 atoms, 20 k-points, cell with vacuum, 5 steps): 6 s on one H100 GPU.", "r²SCAN relaxation in a fixed cell, 3 runs (cell with vacuum): from 62 s (20 atoms, 50 k-points, 6 steps) to 5.8 min (60 atoms, 20 k-points, 6 steps) on 16 vCPUs (Intel Xeon), summing to 9.3 min.", "r²SCAN relaxation in a fixed cell (30 atoms, 40 k-points, cell with vacuum, 5 steps): 2.6 min on 4 vCPUs (AMD EPYC).", "r²SCAN single point, 4 runs: from 3.0 min (10 atoms, 960 k-points) to 5.0 min (30 atoms, 84 k-points, cell with vacuum) on 4 vCPUs (Intel Xeon), summing to 16 min.", "r²SCAN single point, 6 runs: from 16 s (10 atoms, 1,008 k-points) to 6.7 min (60 atoms, 42 k-points, cell with vacuum) on 16 vCPUs, summing to 12 min.", "Together these used 8.4 vCPU-hours and 6 s of an H100.", "These runs were for 5 cuts of its faces together."]}}